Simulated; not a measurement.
{"stack_from_the_bottom_up": "Ru(0001) | about 7.5 O atoms per nm² | NiAl(110)", "subject": "The electrical resistance and the adhesion of a join that holds foreign atoms, such as an etch, a precursor or the air leaves, as at the floor of a via in a chip's wiring.", "series": ["Ru(0001) | about 7.5 O atoms per nm² | another conductor (what changes is that conductor, and with it the match of the lattices)", "NiAl(110) | about 7.5 O atoms per nm² | another conductor (what changes is that conductor, and with it the match of the lattices)", "O between Ru(0001) and NiAl(110) (what changes is its amount)", "About 7.5 foreign atoms per nm² between Ru(0001) and NiAl(110) (what changes is their element)"], "method": {"structure": "Plane-wave PAW r²SCAN in our DFT code, at 0 K, with a smooth cutoff centred on 540 eV and no spin–orbit coupling. The slab has 150 atoms and 82 Å², with vacuum beyond it and a dipole correction. Its crystals share one plane lattice, at which each bulk was relaxed along the normal. Each lead's outer planes keep that bulk's spacing, and the upper ones move as one block. The rest was relaxed with 10 k-points in the plane and 0.2 eV of Gaussian smearing, without spin.", "search": "The learned potentials PET-MAD-XS and PET-MAD proposed forms, in 3,825 relaxations and short anneals. Those varied each crystal's translation and twin, the foreign atoms' places, those of a compound's unlike atoms, and the number of each lead's atoms at its face (by whole formula units), which come from or go to its bulk. The first, independent searches ended 0.31, 0.35, 0.37 and 0.39 J/m² over PET-MAD's lowest, and others went on from their forms, so a lower one may well exist. r²SCAN relaxed 12 forms, and the lowest that kept both leads' crystals whole is given. The faces, their orientation and the repeat were chosen, and the foreign atoms were kept at the join and from forming a gas's molecules, so their loss wasn't tried.", "resistance": "Landauer transmission at zero bias between two semi-infinite perfect crystals, from plane-wave PAW DFT in our DFT code, in r²SCAN, PBEsol and LAK (the meta-GGA of Lebeda, Aschebrock and Kümmel), all on one structure. The junction's potential comes from a slab of 285 atoms, with about 15 Å or more of each crystal, k-points that span 38 Å or more, a Gaussian smearing of 0.1 eV and no search for lower electronic states. Each crystal's potential comes from a bulk run of its own. The plane waves fade out smoothly around 540 eV in r²SCAN, 510 eV in PBEsol and 570 eV in LAK. The conductance per area, G, is averaged over the electrons' energies at 300 K, with the atoms at rest, and is summed over 58 inequivalent k-points in r²SCAN, on a fixed mesh of 14×8. With G₁ and G₂ the perfect crystals' ballistic conductances, the specific resistance is 1/G − (1/G₁ + 1/G₂)/2, a formula that takes the arriving electrons' directions to be randomised. 1 fΩ m² is 10⁻¹⁵ Ω m².", "adhesion": "The work of separation is the least that was found for a cut at the join, with the foreign atoms free to take any place on either face, so a fast crack may need more. The leads' atoms only relax after each such move, though that can rebuild a face. None comes from or goes to the bulk on parting, so the faces keep any vacancies of the join. The potentials relaxed 996 partings, and r²SCAN their best 6. Those came from two independent searches, whose works differed by 0.03 J/m² (1.2%). They tried other places for the foreign atoms only in cuts that ran among them or within about a plane of the nearest, though then from any depth, and only relaxed the other cuts. Each half keeps the stack's plane lattice, and was shaken and relaxed by r²SCAN, with no other search for reconstructions. The energies are single points with 22 k-points and 0.15 eV of smearing, extrapolated to none, each with a search for lower electronic states, which tries other magnetic orders in r²SCAN only. PBEsol and RPBE use r²SCAN's structures, scaled evenly to their own mean volume of the two leads."}, "checks_and_errors": {"resistance": "This method missed its lab check. On sharp joins of 27 pairs of elemental metals, the main method differed from the resistances measured in cold, mostly sputtered multilayers by a factor of 1.8 on average, with 16 too high, and several off by over threefold. A magnet counted by a quarter of the sum of its two spins' resistances. Without the 4 pairs that mix most in those samples the mean factor was 1.6. Where two pairs' measurements differ by over 75%, it ordered them rightly 83% of the time. Through a layer of h-BN it was many orders of magnitude under the one measurement, whose transferred sheet may not have been in clean contact. We found no usable measurement for a conducting liner, a residue or a compound's join. As a second code, SIESTA with TBtrans repeated 88 of our smaller junctions in PBEsol, on the same structures and by the same formula. Of those, 53 had a liner or residue, and 81 were drawn at random. It gave no result on 2 more. It hadn't finished 2 more. Our DFT code's whole resistance differed from SIESTA's by a median 1.9%, and by at most 17%.", "adhesion": "Works of adhesion missed our lab check, on 12 similar pairs, nearly all with Cu. Clean cells at 0 K differed from the measurements, most of which were made hot, by 99% of their size on average (10 too high).", "our_tests_of_these_stacks": "In 12 stacks, longer leads with refined k-points moved the resistance by under 4%, but by 9% through graphene. In eight, denser k-points moved the work by under 1%. The structure is far less sure. Nearly tied forms have differed twofold in resistance. In ten such joins a repeat of 1.6 to 2 times the area, with nearly the same amount, changed the resistance by a median 11% and by up to 33%. It changed the work by a median 11% and by up to 43%, except that the weakest join's doubled. Those changes include any misses of the searches. In 12 drawn at random, a search of twice the effort from another seed ended over 0.01 J/m² lower twice and higher twice, by up to 0.09 J/m² (about 4% of a typical work). ", "limits": "A join with foreign atoms is in the lowest form that was found with the conductors' faces free to rearrange, and not as a process would leave it. Leads of one conductor are aligned or twinned, so their clean join has no ordinary grain boundary and little or no resistance, whereas two conductors' has its own. The repeat is too small for wide islands. Semilocal functionals can make an oxide or a halide conduct too well."}, "layers_in_r²SCAN": {"lower Ru": {"crystal": "hcp", "surface_cells": 13, "principal_strains_in_the_plane_percent": [0.4, -1.1], "strain_along_the_normal_percent": 0.2}, "O": {"atoms": {"O": 6}, "atoms_per_nm2": 7.3, "range_of_their_heights_A": 2.9}, "upper NiAl": {"crystal": "CsCl type", "surface_cells": 7, "principal_strains_in_the_plane_percent": [1.1, -0.4], "strain_along_the_normal_percent": -0.4, "least_angle_between_its_closest_rows_and_those_of_the_crystal_below_deg": 0}, "atoms_added_to_the_lower_and_the_upper_lead's_perfect_face": [1, 8]}, "resistance": {"by_method": {"r²SCAN": {"specific_resistance_fOhm_m2": 1.86, "conductance_per_fOhm_m2": 0.3785, "perfect_crystal's_ballistic_conductance_per_fOhm_m2": {"lower Ru": 1.69, "upper NiAl": 1.03}, "percent_of_channels_reflected": {"lower Ru": 77.6, "upper NiAl": 63.2}, "percent_that_must_reflect_for_want_of_a_channel_at_the_same_wavevector_of_this_cell": {"lower Ru": 39.0, "upper NiAl": 0.0}, "change_in_the_resistance_on_every_other_k_point_percent": 0.9}, "PBEsol": {"specific_resistance_fOhm_m2": 1.83, "conductance_per_fOhm_m2": 0.3825, "perfect_crystal's_ballistic_conductance_per_fOhm_m2": {"lower Ru": 1.68, "upper NiAl": 1.03}, "percent_of_channels_reflected": {"lower Ru": 77.2, "upper NiAl": 63.0}, "percent_that_must_reflect_for_want_of_a_channel_at_the_same_wavevector_of_this_cell": {"lower Ru": 39.0, "upper NiAl": 0.0}, "change_in_the_resistance_on_every_other_k_point_percent": 1.0}, "LAK": {"specific_resistance_fOhm_m2": 1.89, "conductance_per_fOhm_m2": 0.374, "perfect_crystal's_ballistic_conductance_per_fOhm_m2": {"lower Ru": 1.7, "upper NiAl": 1.02}, "percent_of_channels_reflected": {"lower Ru": 78.0, "upper NiAl": 63.4}, "percent_that_must_reflect_for_want_of_a_channel_at_the_same_wavevector_of_this_cell": {"lower Ru": 40.0, "upper NiAl": 0.0}, "change_in_the_resistance_on_every_other_k_point_percent": 0.7}}, "range_across_methods_as_percent_of_their_mean": 3.1, "what_it_adds_to_a_via_of_10_by_10_nm_in_r²SCAN_ohm": 18.6}, "adhesion": {"the weakest cut": {"work_of_separation_J_m2": {"r²SCAN": 2.75, "PBEsol": 2.89, "RPBE": 2.08}, "O_atoms_on_each_half": {"lower": 6, "upper": 0}, "outer_layers_of_each_relaxed_half_ending_at_its_face": {"lower": "7 Al + 4 Ni + 1 Ru / 4 O / 7 Ni + 4 Al + 2 O (over 1.4 Å)", "upper": "7 Al + 7 Ni / 7 Al + 7 Ni / 7 Al + 7 Ni"}, "work_functions_of_the_parted_faces_in_r²SCAN_eV": {"lower half": 4.65, "upper half": 4.82}}}, "other_low_forms": [{"r²SCAN_energy_over_the_given_form_J_m2": 0.012, "r²SCAN_specific_resistance_fOhm_m2": 1.95, "spin": "Unlike the given form's, its transmission has moments of up to 0.5 μB."}, {"r²SCAN_energy_over_the_given_form_J_m2": 0.05, "r²SCAN_specific_resistance_fOhm_m2": 2.04}], "with_copper_for_comparison": {"Cu(111) | about 7.5 O atoms per nm² | Cu(111)": {"specific_resistance_fOhm_m2": {"r²SCAN": 1.27, "PBEsol": 1.19, "LAK": 1.32}, "work_of_separation_J_m2": {"r²SCAN": 1.55, "PBEsol": 1.49, "RPBE": 0.67}}}, "bonds_and_charges_in_r²SCAN": {"O": {"its_atoms": {"O": {"atoms": 6, "mean_bader_charge_e": -1.71}}, "their_neighbours": {"O-O": {"shortest_A": 2.45}, "O-Al": {"shortest_A": 1.76, "within_2.24_A": {"for_each_atom": 3.0, "mean_A": 1.83}}, "O-Ni": {"shortest_A": 2.04, "within_2.35_A": {"for_each_atom": 0.3, "mean_A": 2.05}}, "O-Ru": {"shortest_A": 2.23, "within_2.53_A": {"for_each_atom": 0.5, "mean_A": 2.34}}}, "the_leads'_atoms_within_its_range_of_heights": {"Ni": {"atoms": 7, "mean_bader_charge_e": -1.01}, "Al": {"atoms": 8, "mean_bader_charge_e": 2.18}, "Ru": {"atoms": 1, "mean_bader_charge_e": -2.2}}, "the_leads'_atoms_that_it_touches_beyond_that_range": {"Ru": {"atoms": 3, "mean_bader_charge_e": 0.04}, "Al": {"atoms": 4, "mean_bader_charge_e": 2.13}, "Ni": {"atoms": 2, "mean_bader_charge_e": -1.25}}}, "the leads' deeper relaxed planes": {"lower Ru": {"Ru": {"atoms": 26, "mean_bader_charge_e": 0.01}}, "upper NiAl": {"Ni": {"atoms": 12, "mean_bader_charge_e": -1.8}, "Al": {"atoms": 12, "mean_bader_charge_e": 1.92}}}, "net_bader_charge_e_per_nm2": {"O": -12.6}}, "notes": ["From the bottom up, the repeat's layers of atoms around the O are 13 Ru / 7 Al + 4 Ni + 3 O + 1 Ru / 7 Ni + 4 Al + 2 O (over 0.9 Å) / 1 O / 7 Al + 7 Ni / 7 Al + 7 Ni, with 2.2, 1.9, 1.0, 1.1 and 2.0 Å between their mean heights. The plane there that the fewest bonds between the leads' atoms cross has 72% as many as in the lower crystal, counting a bond as fading from 2.72 to 3.03 Å.", "On parting, 3 Al of the leads moved by over 1 Å (up to 3.3), and the work includes whatever that rebuilding gains.", "r²SCAN found moments of up to 0.7 μB in the lower half, counting the slab's far faces.", "RPBE found moments of up to 0.4 μB in the lower half, counting the slab's far faces."], "structure": {"about": "The relaxed slab. Its first 26 atoms and its next 28 are perfect crystal, which the lower and the upper lead continue.", "cell_A": [[7.0849, 0.0, 0.0], [2.4468, 11.5407, 0.0], [0.0, 0.0, 35.0]], "atoms_A": [["Ru", 0.003, 0.0, 8.635], ["Ru", 6.562, 2.663, 8.635], ["Ru", 6.037, 5.327, 8.635], ["Ru", 5.512, 7.99, 8.635], ["Ru", 4.986, 10.653, 8.635], ["Ru", 2.014, 1.776, 8.635], ["Ru", 1.489, 4.439, 8.635], ["Ru", 8.048, 7.102, 8.635], ["Ru", 7.523, 9.765, 8.635], ["Ru", 4.551, 0.888, 8.635], ["Ru", 4.026, 3.551, 8.635], ["Ru", 3.5, 6.214, 8.635], ["Ru", 2.975, 8.878, 8.635], ["Ru", 3.465, 10.357, 6.5], ["Ru", 0.493, 1.479, 6.5], ["Ru", 7.052, 4.143, 6.5], ["Ru", 6.527, 6.806, 6.5], ["Ru", 6.002, 9.469, 6.5], ["Ru", 3.029, 0.592, 6.5], ["Ru", 2.504, 3.255, 6.5], ["Ru", 1.979, 5.918, 6.5], ["Ru", 8.538, 8.581, 6.5], ["Ru", 8.013, 11.245, 6.5], ["Ru", 5.041, 2.367, 6.5], ["Ru", 4.515, 5.03, 6.5], ["Ru", 3.99, 7.694, 6.5], ["Ni", 3.637, 4.109, 25.255], ["Ni", 8.385, 7.406, 25.255], ["Ni", 6.047, 10.704, 25.255], ["Ni", 1.263, 2.46, 25.255], ["Ni", 6.011, 5.758, 25.255], ["Ni", 3.674, 9.055, 25.255], ["Ni", 5.974, 0.812, 25.255], ["Al", 3.655, 6.582, 25.255], ["Al", 8.403, 9.879, 25.255], ["Al", 3.619, 1.636, 25.255], ["Al", 1.282, 4.933, 25.255], ["Al", 6.029, 8.231, 25.255], ["Al", 3.692, 11.528, 25.255], ["Al", 5.993, 3.285, 25.255], ["Ni", 2.468, 5.758, 27.272], ["Ni", 7.216, 9.055, 27.272], ["Ni", 2.432, 0.812, 27.272], ["Ni", 7.18, 4.109, 27.272], ["Ni", 4.842, 7.406, 27.272], ["Ni", 2.505, 10.704, 27.272], ["Ni", 4.806, 2.46, 27.272], ["Al", 2.487, 8.231, 27.272], ["Al", 7.234, 11.528, 27.272], ["Al", 2.45, 3.285, 27.272], ["Al", 7.198, 6.582, 27.272], ["Al", 4.861, 9.879, 27.272], ["Al", 7.161, 1.636, 27.272], ["Al", 4.824, 4.933, 27.272], ["Ru", 3.412, 10.377, 14.976], ["Ru", 0.466, 1.483, 15.032], ["Ru", 7.086, 4.176, 14.991], ["Ru", 6.528, 6.812, 15.005], ["Ru", 5.965, 9.51, 14.998], ["Ru", 2.936, 0.59, 15.047], ["Ru", 2.51, 3.263, 15.045], ["Ru", 2.038, 5.882, 14.978], ["Ru", 8.558, 8.592, 14.976], ["Ru", 7.985, 11.282, 14.971], ["Ru", 5.026, 2.354, 15.042], ["Ru", 4.554, 5.027, 15.031], ["Ru", 3.957, 7.729, 14.995], ["Ru", -0.005, 0.003, 12.904], ["Ru", 6.554, 2.666, 12.945], ["Ru", 6.046, 5.329, 12.885], ["Ru", 5.504, 7.996, 12.938], ["Ru", 4.959, 10.659, 12.928], ["Ru", 2.012, 1.792, 12.906], ["Ru", 1.5, 4.425, 12.876], ["Ru", 8.055, 7.098, 12.922], ["Ru", 7.509, 9.757, 12.924], ["Ru", 4.514, 0.895, 12.934], ["Ru", 4.023, 3.556, 12.911], ["Ru", 3.526, 6.211, 12.918], ["Ru", 2.966, 8.88, 12.907], ["Ru", 3.459, 10.356, 10.767], ["Ru", 0.486, 1.489, 10.782], ["Ru", 7.053, 4.14, 10.763], ["Ru", 6.526, 6.814, 10.768], ["Ru", 5.997, 9.473, 10.778], ["Ru", 3.019, 0.593, 10.776], ["Ru", 2.508, 3.254, 10.775], ["Ru", 1.986, 5.922, 10.77], ["Ru", 8.535, 8.585, 10.771], ["Ru", 7.999, 11.25, 10.786], ["Ru", 5.04, 2.366, 10.776], ["Ru", 4.518, 5.028, 10.769], ["Ru", 3.993, 7.698, 10.764], ["Ni", 5.015, 0.021, 19.238], ["Ni", 5.064, 2.425, 19.194], ["Ni", 2.135, 5.791, 19.233], ["Ni", 4.061, 3.542, 17.155], ["Ni", 1.843, 2.011, 17.191], ["Ni", 7.376, 1.438, 19.187], ["Ni", 6.331, 0.624, 17.169], ["Al", 8.167, 6.777, 17.074], ["Al", 5.638, 9.943, 19.029], ["Al", 5.659, 7.746, 17.325], ["Al", 6.584, 2.894, 17.202], ["Al", 3.623, 5.862, 17.311], ["Al", 6.805, 6.392, 19.379], ["Al", 4.048, 1.122, 17.259], ["Ni", 6.089, 0.914, 21.251], ["Ni", 3.609, 4.061, 21.331], ["Ni", 8.372, 7.312, 21.241], ["Ni", 5.984, 10.734, 21.256], ["Ni", 1.339, 2.465, 21.205], ["Ni", 5.998, 5.706, 21.435], ["Ni", 3.643, 8.991, 21.411], ["Al", 6.007, 3.317, 21.208], ["Al", 3.688, 6.472, 21.032], ["Al", 8.284, 10.07, 21.078], ["Al", 3.75, 1.64, 21.219], ["Al", 1.269, 4.903, 21.289], ["Al", 5.941, 8.216, 21.184], ["Al", 1.265, 0.009, 21.097], ["Ni", 4.834, 2.458, 23.26], ["Ni", 2.48, 5.77, 23.248], ["Ni", 7.232, 9.093, 23.126], ["Ni", 2.444, 0.81, 23.209], ["Ni", 7.16, 4.115, 23.284], ["Ni", 4.787, 7.392, 23.206], ["Ni", 2.487, 10.718, 23.164], ["Al", 4.791, 4.916, 23.296], ["Al", 2.448, 8.23, 23.286], ["Al", 4.799, 0.009, 23.239], ["Al", 2.444, 3.27, 23.264], ["Al", 7.203, 6.613, 23.263], ["Al", 4.859, 9.886, 23.242], ["Al", 7.197, 1.649, 23.245], ["O", 3.899, 9.88, 18.523], ["O", 6.084, 9.483, 17.228], ["O", 8.556, 8.52, 17.466], ["O", 2.057, 8.865, 20.126], ["O", 6.003, 8.117, 19.265], ["O", 3.898, 7.666, 17.302], ["Ni", 7.254, 3.967, 19.28], ["Al", 3.809, 11.255, 17.373], ["Ni", 1.585, 4.434, 17.132], ["Al", 2.861, 8.412, 18.612], ["Ni", 4.751, 4.867, 19.318], ["Al", 7.768, 10.099, 17.221], ["Al", 2.602, 3.339, 19.16], ["Ni", 2.694, 0.89, 19.289], ["Ru", 6.13, 5.306, 17.23]]}, "run_times": ["r²SCAN relaxation of a bulk crystal, in our DFT code, 2 runs (2 atoms): 10 to 13 s each on 8 vCPUs (AMD EPYC).", "r²SCAN relaxation of the bulk crystals on their common plane lattice, in our DFT code (2 atoms): 150 s on 16 vCPUs (Intel Xeon).", "search for the stack's forms with the learned potentials PET-MAD-XS and PET-MAD, 10 runs (139 to 150 atoms): 1,601 to 4,898 s each on 16 vCPUs (AMD EPYC, Intel Xeon).", "r²SCAN relaxation of the stack, in our DFT code, 11 runs (147 to 152 atoms): 23 to 44 s each on one H100.", "r²SCAN single point of a strained bulk crystal, in our DFT code, 2 runs (2 atoms): 56 to 154 s each on 16 vCPUs (Intel Xeon).", "r²SCAN relaxation of the stack, in our DFT code, 2 runs (150 atoms): 332 to 1,331 s each on 32 vCPUs (Intel Xeon).", "r²SCAN single point, in our DFT code, 3 runs (150 atoms): 2,689 to 3,604 s each on 32 vCPUs (AMD EPYC 9755, Intel Xeon).", "r²SCAN single point, in our DFT code, 3 runs (94 to 150 atoms): 84 to 129 s each on one H100.", "search for the weakest cut with the learned potentials PET-MAD-XS and PET-MAD, 2 runs (150 atoms): 319 to 569 s each on 16 vCPUs (AMD EPYC, Intel Xeon).", "r²SCAN relaxation of one of the parted halves, in our DFT code, 12 runs (56 to 94 atoms): 88 to 871 s each on 16 vCPUs (AMD EPYC, Intel Xeon).", "r²SCAN single point, in our DFT code, in which at least one calculation stopped for want of memory: 582 s on 16 vCPUs (AMD EPYC).", "r²SCAN relaxation of one of the parted halves, in our DFT code (94 atoms): 36 s on one H100.", "PBEsol relaxation of a bulk crystal, in our DFT code (2 atoms): 8 s on 16 vCPUs (AMD EPYC).", "PBEsol relaxation of a bulk crystal, in our DFT code (2 atoms): 11 s on 8 vCPUs (AMD EPYC).", "PBEsol single point, in our DFT code, 2 runs (94 to 150 atoms): 43 s each on one H100.", "RPBE relaxation of a bulk crystal, in our DFT code (2 atoms): 6 s on 16 vCPUs (AMD EPYC).", "RPBE relaxation of a bulk crystal, in our DFT code (2 atoms): 12 s on 8 vCPUs (AMD EPYC).", "RPBE single point, in our DFT code (94 atoms): 36 s on one H100.", "r²SCAN single point, in our DFT code (56 atoms): 1,078 s on 16 vCPUs (Intel Xeon).", "PBEsol single point, in our DFT code (56 atoms): 257 s on 16 vCPUs (AMD EPYC).", "RPBE single point, in our DFT code (56 atoms): 269 s on 16 vCPUs (AMD EPYC).", "RPBE single point, in our DFT code (150 atoms): 1,966 s on 32 vCPUs (Intel Xeon).", "r²SCAN transmission in our DFT code, 3 runs (285 atoms): 163 to 388 s each on one H100.", "PBEsol transmission in our DFT code (285 atoms): 150 s on one H100.", "LAK transmission in our DFT code (285 atoms): 198 s on one H100."]}